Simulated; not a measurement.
{"formula": "Ge2Ta2O8(SO4)", "space_group": "Cc", "property": "refractive index and optical absorption", "method": {"name": "r²SCAN by independent particles, moved to HSE06's gap, without excitons, local fields, phonons or spin–orbit coupling", "program": "dft", "known_error": "In our tests on 54 crystals with direct gaps over 1.2 eV, it missed the refractive index measured below the gap by 3% on average, while Abbe numbers were about a quarter too high, and absorption near the edge was often only half the measured."}, "notes": ["The onsets share the error of HSE06's gap. In our tests on 35 oxides of early transition metals to which it gave over 4 eV, HSE06's gap was always wider than the measured one, mostly an edge of absorption, by 1.0 eV on average.", "Coordinates of k are in the reciprocal axes of the conventional cell.", "The remaining notes are on the crystal's structure and ground state.", "In a wide-gap oxide of Ti, V, Nb, Ta, Mo or W, the gap in r²SCAN is typically 0 to 15% below the measured edge of absorption, by our tests.", "With spin–orbit coupling a gap in r²SCAN is usually too narrow, so it needn't be nearer the real one than the gap without."], "caution": "Some of these results are doubtful; see the notes after them.", "structure": {"cell": {"a": 15.599, "b": 8.957, "c": 9.35, "beta": 126.04}, "sites": [["Ge", "4a", 0, 0.0316, 0], ["Ge", "4a", 0.1438, 0.3919, 0.517], ["Ta", "4a", 0.1202, 0.2514, 0.841], ["Ta", "4a", 0.3889, 0.2609, 0.6722], ["S", "4a", 0.3609, 0.1065, 0.0084], ["O", "4a", 0.0221, 0.3272, 0.3392], ["O", "4a", 0.0769, 0.0875, 0.6758], ["O", "4a", 0.0759, 0.14, 0.963], ["O", "4a", 0.1537, 0.3694, 0.7096], ["O", "4a", 0.1509, 0.4189, 0.9887], ["O", "4a", 0.2383, 0.2861, 0.5216], ["O", "4a", 0.2721, 0.1789, 1.0027], ["O", "4a", 0.3541, 0.0544, 0.5296], ["O", "4a", 0.3494, 0.1347, 0.8448], ["O", "4a", 0.4093, 0.428, 0.8103], ["O", "4a", 0.4223, 0.3532, 0.5327], ["O", "4a", 0.4591, 0.1689, 0.1651]], "relaxed_in": "r²SCAN", "starting_structure": "a guess, made by putting other elements into another crystal's structure, and relaxing or resizing it with learned potentials"}, "values": {"refractive_index_at_long_wavelengths": 1.72, "electronic_permittivity": 2.96, "refractive_index_at_589_nm": 1.75, "refractive_index_at_589_nm_by_polarisation": {"nearly perpendicular to the bc plane": 1.73, "along b": 1.76, "at 10° from c": 1.76}, "birefringence_at_long_wavelengths": 0.031, "birefringence_at_589_nm": 0.034, "abbe_number": 40, "onset_of_direct_absorption_at_1_per_μm_eV": 6.02, "onset_above_band_gap_eV": 0.12, "onset_of_direct_absorption_at_10_per_μm_eV": 6.39, "direct_absorption_at_589_nm_per_μm": 0, "efficiency_of_an_ideal_solar_cell_0.5_μm_thick_by_direct_absorption_percent": 0.0}, "ground_state": {"method": "r²SCAN", "program": "dft", "energy_above_hull_meV_per_atom": 5, "magnetic_order": "none"}, "notes_on_the_results": {"notes": ["Every transition is moved up by 1.21 eV, which makes the least direct gap 5.94 eV, as in HSE06. The band gap in HSE06 is 5.90 eV, and without phonons nothing is absorbed between the two.", "The transition across r²SCAN's least direct gap, at a point near k = (0, 0.22, 0), is weak: its Kane energy 2|p|²/m is 0.02 eV, as a mean over polarisations. The first transition at that point whose mean Kane energy is 1 eV or more lies 0.96 eV higher.", "Some polarisation reaches 1 per μm at 5.95 eV, and at 6.14 eV all of them do, a spread of 0.19 eV. The first polarisation lies at 5° from c and the last at 51° from a, 80° apart.", "Up to 13 eV, the mean ε₂, smoothed by 0.1 eV, has a peak of 5.3 at 7.3 eV.", "Spin–orbit coupling, which is left out, narrows the least direct gap by 0.10 eV, and may move the onsets by as much.", "The remaining notes are on the crystal's structure and ground state.", "The ground state's band edges weren't searched for again with spin–orbit coupling, so its gap with that may be too wide."]}, "run_times": {"this_property": ["HSE06 single point with band energies (34 atoms, 16 k-points, bands at 7 k-points): 74 s on 16 vCPUs (AMD EPYC).", "r²SCAN single point with independent-particle optics (34 atoms, 36 k-points, 261 bands, k·p interpolation between the k-points): 62 s on 16 vCPUs (AMD EPYC).", "r²SCAN single point with independent-particle optics (34 atoms, 36 k-points, 1 k-point for the optics, 88 empty bands): 30 s on 16 vCPUs (AMD EPYC).", "Together these used 44 vCPU-minutes."]}}